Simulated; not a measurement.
{"formula": "Ag2B4O7", "space_group": "P-1", "property": "refractive index and optical absorption", "method": {"name": "r²SCAN by independent particles, moved to HSE06's gap, without excitons, local fields, phonons or spin–orbit coupling", "program": "dft", "known_error": "In our tests on 54 crystals with direct gaps over 1.2 eV, it missed the refractive index measured below the gap by 3% on average, while Abbe numbers were about a quarter too high, and absorption near the edge was often only half the measured."}, "notes": ["The onsets share the error of HSE06's gap. In our tests on 80 compounds of Cu or Ag, HSE06 missed the measured gap by 0.35 eV on average, and was usually too narrow.", "The remaining notes are on the crystal's structure and ground state.", "r²SCAN puts Cu's and Ag's filled d levels too high, so such a compound's gap is typically 0.8 to 1.5 eV too narrow, and can close."], "values": {"refractive_index_at_long_wavelengths": 1.75, "electronic_permittivity": 3.05, "refractive_index_at_589_nm": 1.77, "refractive_index_at_589_nm_by_polarisation": {"nearly perpendicular to the ac plane": 1.75, "at 28° from a": 1.77, "at 12° from c": 1.78}, "birefringence_at_long_wavelengths": 0.025, "birefringence_at_589_nm": 0.026, "abbe_number": 49, "onset_of_direct_absorption_at_1_per_μm_eV": 4.5, "onset_above_band_gap_eV": 0.52, "onset_of_direct_absorption_at_10_per_μm_eV": 6.08, "direct_absorption_at_589_nm_per_μm": 0, "efficiency_of_an_ideal_solar_cell_0.5_μm_thick_by_direct_absorption_percent": 0.0}, "structure": {"cell": {"a": 6.222, "b": 8.939, "c": 10.397, "alpha": 88.16, "beta": 74.96, "gamma": 78.23}, "sites": [["Ag", "2i", 0.0822, 0.1328, 0.0349], ["Ag", "2i", 0.1442, 0.5021, 0.0924], ["Ag", "2i", 0.2638, 0.9312, 0.4607], ["Ag", "2i", 0.3034, 0.617, 0.5299], ["B", "2i", 0.0136, 0.1395, 0.7383], ["B", "2i", 0.1183, 0.3047, 0.5521], ["B", "2i", 0.2841, 0.3043, 0.7475], ["B", "2i", 0.3223, 0.3018, 0.3207], ["B", "2i", 0.3578, 0.9176, 0.7288], ["B", "2i", 0.3944, 0.5508, 0.8094], ["B", "2i", 0.4028, 0.8378, 0.1554], ["B", "2i", 0.4881, 0.7685, 0.9074], ["O", "2i", 0.0394, 0.7759, 0.3793], ["O", "2i", 0.093, 0.2373, 0.8158], ["O", "2i", 0.1115, 0.345, 0.4238], ["O", "2i", 0.1808, 0.9139, 0.1793], ["O", "2i", 0.195, 0.007, 0.6782], ["O", "2i", 0.2635, 0.4437, 0.8239], ["O", "2i", 0.2749, 0.344, 0.6087], ["O", "2i", 0.2922, 0.2766, 0.191], ["O", "2i", 0.3349, 0.8985, 0.8621], ["O", "2i", 0.3688, 0.6368, 0.9216], ["O", "2i", 0.4617, 0.4255, 0.3109], ["O", "2i", 0.4574, 0.1614, 0.3637], ["O", "2i", 0.4646, 0.1974, 0.9702], ["O", "2i", 0.4945, 0.7997, 0.2618]], "relaxed_in": "r²SCAN", "starting_structure": "a calculated one from the Open Quantum Materials Database"}, "ground_state": {"method": "r²SCAN", "program": "dft", "energy_above_hull_meV_per_atom": 10, "magnetic_order": "none"}, "notes_on_the_results": {"notes": ["Every transition is moved up by 1.34 eV, which makes the least direct gap 3.98 eV, as in HSE06. That is also its band gap.", "The transition across r²SCAN's least direct gap, at Γ, is weak: its Kane energy 2|p|²/m is 0.06 eV, as a mean over polarisations. That is summed over the 2 transitions within about 0.03 eV of the lowest. The first transition at that point whose mean Kane energy is 1 eV or more lies 2.65 eV higher.", "Direct absorption that is under 1 per μm, but can still matter in a thick piece, begins at the least direct gap of 3.98 eV.", "Some polarisation reaches 1 per μm at 4.35 eV, and at 4.63 eV all of them do, a spread of 0.28 eV. The first polarisation lies at 47° from a and the last at 44° from b, 77° apart."]}, "run_times": {"this_property": ["HSE06 single point with band energies (52 atoms, 18 k-points, bands at 8 k-points): 53 s on 32 vCPUs (AMD EPYC).", "r²SCAN single point with independent-particle optics (52 atoms, 40 k-points, 314 bands, k·p interpolation between the k-points): 71 s on 16 vCPUs (AMD EPYC).", "r²SCAN single point with independent-particle optics (52 atoms, 40 k-points, 1 k-point for the optics, 74 empty bands): 36 s on 16 vCPUs (AMD EPYC).", "Together these used 57 vCPU-minutes."]}}